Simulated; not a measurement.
{"title": "W dissolved in Al", "series": ["Guests in Al, on the host's site", "W in elemental metals, on the host's site"], "method": "Plane-wave PAW DFT in our DFT code, in a neutral periodic cell of the ideal crystal, of fixed size, at 0 K, with no zero-point energy or spin–orbit coupling. The learned potential PET-MAD-S 1.6 proposed starting structures, and gives none of the values. r²SCAN relaxed them with quicker settings: a 2×2×2 k-mesh, a smearing of 0.2 eV, coarser grids, larger cores for a host's late metals, and plane waves that fade out around 390 eV. r²SCAN's energies are single points at those structures, on a 9×9×9 mesh (interpolated from a coarser one) with that cutoff at 390 eV and a search for lower electronic and magnetic states, and are extrapolated from a smearing of 0.1 eV to none. PBEsol, RPBE and optB86b-vdW gave single points on the coarse mesh, with spin only where r²SCAN has moments and with those structures stretched to each one's own lattice, and take r²SCAN's correction for the mesh.", "definitions": "A solution energy is that of putting one guest atom in the crystal, and is positive where that costs energy. The guest comes from body-centred cubic W. A removed host atom joins the host. A relaxation volume is by how much the defect would swell a free crystal, from the cell's pressure. The strain energy is roughly what that swelling would take off the solution energy, and hasn't been taken off. A route's highest saddle includes the making of any vacancy, and so is its activation energy in equilibrium, along its easiest direction. Routes and sites that aren't listed aren't compared, and may be lower.", "known_errors": "These solution energies haven't been checked against measurements. In metals, solutes' activation energies by vacancies were on average 6% off the measured ones, and their differences 74%. That misses our mark for the differences. In tests, a final mesh 1.6 times as dense moved 9 solution energies by 0.03 eV on average (0.9% of their size, and 0.06 eV at most). Cells of twice the size moved 15 solution energies by 0.05 eV on average (1.4% of their size, and 0.19 eV at most). VASP in our DFT code's place moved 9 solution energies by 0.01 eV on average (0.3% of their size, and 0.03 eV at most).", "host": {"name": "Al", "structure": "face-centred cubic", "space_group": "Fm-3m (225)", "r²SCAN lattice constants, Å": [3.995, 3.995, 3.995], "r²SCAN bulk modulus, GPa": 91, "supercell": "108 sites, at least 11.98 Å from their images"}, "sites": {"on the Al site": {"solution energy, eV": {"r²SCAN": -0.35, "PBEsol": -0.18, "RPBE": -0.15, "optB86b-vdW": -0.14}, "agreement": "r²SCAN, PBEsol, RPBE and optB86b-vdW put it from -0.35 to -0.14 eV, a spread of 60% of r²SCAN's value.", "in r²SCAN": {"guest's nearest atoms' distances, Å": {"Al": [2.78, 2.78, 2.78, 2.78, 2.78, 2.78, 2.78, 2.78, 2.78, 2.78, 2.78, 2.78]}, "guest's moment, μB": 0.0, "relaxation volume, Å³": -3.5, "those distances in the perfect crystal, Å": {"Al": [2.82, 2.82, 2.82, 2.82, 2.82, 2.82, 2.82, 2.82, 2.82, 2.82, 2.82, 2.82]}, "guest's distance from the site, Å": 0.0, "largest move of a host atom, Å": 0.05, "strain energy of the fixed cell, eV": 0.0, "atoms around the guest (x y z from it, Å)": "Al -1.97 -1.96 0.00; Al 0.00 -1.96 1.97; Al 1.97 -1.96 0.00; Al 0.00 -1.96 -1.97; Al -1.97 0.00 1.97; Al -1.96 0.00 -1.97; Al 1.97 0.00 1.96; Al 1.97 0.00 -1.97; Al -1.96 1.97 0.00; Al 0.00 1.97 1.96; Al 1.97 1.97 0.00; Al 0.00 1.97 -1.97"}}}, "compared": {"each route's highest saddle over the guest on its lowest site, eV": {"by vacancies": {"r²SCAN": 3.43, "PBEsol": 3.15, "RPBE": 2.9, "optB86b-vdW": 2.91}}}, "run_times": ["r²SCAN relaxation of the perfect supercell, in our DFT code (108 atoms): 19 s on 16 vCPUs (AMD EPYC).", "r²SCAN single points at the full cutoff, on the fine mesh with a search for lower electronic states, and on the coarse mesh, in our DFT code, 2 runs (108 atoms): 17 to 26 s each on one H100.", "single points in PBEsol, RPBE, optB86b-vdW, in our DFT code, 2 runs (108 atoms): 7 to 8 s each on one H100.", "relaxations of a reference crystal or molecule in each functional, in our DFT code, 4 runs (1 atoms): 4 to 22 s each on 8 vCPUs (AMD EPYC, Intel Xeon).", "a search for single sites' forms with the learned potential PET-MAD-S 1.6, which only proposes structures (108 atoms): 170 s on 4 vCPUs (AMD EPYC).", "r²SCAN relaxations of one site, in our DFT code (108 atoms): 64 s on 8 vCPUs (AMD EPYC 9755)."]}